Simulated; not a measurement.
{"formula": "Rb2Fe4O7", "space_group": "P-31m", "property": "effective masses", "method": {"name": "r²SCAN+U without spin–orbit coupling or phonons, as the bare bands' conductivity masses, averaged over each edge's carriers at 300 K", "program": "The DFT code and BoltzTraP2 26.3.1"}, "notes": ["A carrier's mass is the harmonic mean over directions.", "The distance to the next band is the least at one k-point, among the states within 0.1 eV of the edge.", "The moments are held in their order, which a real crystal may have lost at 300 K. Another order, even of nearly the same energy, can halve or double a heavy mass.", "Values are capped at 50 mₑ. A heavier mass is only rough, and the interpolation's noise can make it far too light.", "These masses can depend strongly on the U, and with the same U two codes differed by a quarter in one of our tests. Real carriers in such a crystal may hop as small polarons, which are left out.", "The remaining notes are on the crystal's structure and ground state.", "In our tests on oxides, the gap in r²SCAN with a U missed measured ones by 0.5 eV on average, and was about as often too wide as too narrow.", "r²SCAN+U can choose the wrong magnetic order, or give one to a crystal that really has none."], "caution": "Some of these results are doubtful; see the notes after them.", "structure": {"cell": {"a": 5.256, "c": 6.977}, "sites": [["Rb", "2c", "1/3", "2/3", 0], ["Fe", "2d", "1/3", "2/3", 0.5], ["Fe", "2e", 0, 0, 0.2704], ["O", "1a", 0, 0, 0], ["O", "6k", 0.347, 0, 0.3404]], "relaxed_in": "r²SCAN+U (U = 2.5 eV on Fe)", "starting_structure": "a calculated one from the Materials Project"}, "values": {"electron_mass_mₑ": 7.0, "electron_masses_by_direction_mₑ": {"in the ab plane": 4.7, "along c": "over 50"}, "electron_density_of_states_mass_mₑ": 10, "effective_density_of_conduction_states_at_300_K_per_cm3": 8.2e+20, "distance_to_the_next_conduction_band_of_its_spin_eV": 0.02, "hole_mass_mₑ": 2.0, "hole_masses_by_direction_mₑ": {"in the ab plane": 1.3, "along c": "over 50"}, "hole_density_of_states_mass_mₑ": 4.0, "effective_density_of_valence_states_at_300_K_per_cm3": 2e+20, "distance_to_the_next_valence_band_of_its_spin_eV": 0.61}, "ground_state": {"method": "r²SCAN+U", "program": "dft", "energy_above_hull_meV_per_atom": 21, "magnetic_order": "antiferromagnetic"}, "notes_on_the_results": {"notes": ["Electrons: 4.70 mₑ in the ab plane and 200 along c, with a harmonic mean of 6.97. Their density-of-states mass, with all bands and valleys, is 10.2 mₑ. At the edge's own wavevector, the next band of its spin lies 0.14 eV higher. Among the states within 0.1 eV of the edge, that vertical distance falls to about 0.02 eV.", "Holes: 1.34 mₑ in the ab plane and 29000 along c, with a harmonic mean of 2.02. Their density-of-states mass, with all bands and valleys, is 3.99 mₑ. At the edge's own wavevector, the next band of its spin lies 0.84 eV lower. Among the states within 0.1 eV of the edge, that vertical distance falls to about 0.61 eV.", "The magnetic cell is twice as large as the crystal's primitive cell. That folds the bands, so the next band can be the same one, brought from another wavevector."], "on_the_method": {"known_error": "We have no test on magnets or on bands as narrow as its electrons', whose masses depend strongly on the functional and the U, and whose real carriers often hop as small polarons."}}, "run_times": {"this_property": ["r²SCAN+U single point with band energies, 6 runs (26 atoms, 147 k-points, spin-polarised): from 19 s (bands at 1 k-point) to 2.5 min (bands at 320 k-points) on 16 vCPUs, summing to 5.6 min.", "BoltzTraP2, band interpolation and Boltzmann transport (26 atoms, 16 bands, 181 irreducible k-points): 6 s on 4 vCPUs (AMD EPYC).", "Together these used 90 vCPU-minutes."]}}